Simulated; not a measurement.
{"formula": "Rb2AgVS4", "space_group": "Fddd", "property": "relaxed structure and ground state", "method": {"name": "optB86b-vdW", "program": "VASP 6.6.1", "in_general": "The crystal is relaxed with density functional theory in VASP, a plane-wave PAW code, using optB86b-vdW, a nonlocal van der Waals functional, with spin. DFT starts from a learned potential's guess (PET-MAD or PET-OMat) where that lies near the starting structure, and from the starting structure too where the guess goes far. A few collinear magnetic orders are tried wherever a moment survives, and the relaxation keeps the starting symmetry unless such an order lowers it. All this is at 0 K, for perfectly ordered crystals, without zero-point energy, spin–orbit coupling or a Hubbard U. VASP gives the energies, forces and stresses, and our own optimiser moves the atoms and the cell, with the stress corrected for the finite cutoff."}, "structure": {"origin_choice": 2, "cell": {"a": 5.771, "b": 13.246, "c": 22.916}, "sites": [["Rb", "16g", 0.125, 0.125, 0.444], ["Ag", "8a", 0.125, 0.125, 0.125], ["V", "8b", 0.125, 0.125, 0.625], ["S", "32h", 0.0801, 0.2765, 0.9312]], "relaxed_in": "optB86b-vdW", "starting_structure": "a measured one from the Crystallography Open Database", "before_relaxation": {"space_group": "Fddd", "origin_choice": 2, "cell": {"a": 5.82, "b": 13.359, "c": 23.184}, "sites": [["Rb", "16g", 0.125, 0.125, 0.4451], ["Ag", "8a", 0.125, 0.125, 0.125], ["V", "8b", 0.125, 0.125, 0.625], ["S", "32h", 0.0785, 0.2775, 0.9302]]}}, "values": {"volume_Å3_per_atom": 27.37, "density_g_per_cm3": 3.47, "formation_energy_eV_per_atom": -1.024, "band_gap_eV": 1.33, "least_direct_gap_eV": 1.46, "magnetic_order": "none"}, "measured": ["Measured at an unlisted temperature: a = 5.820 Å, b = 13.359 Å and c = 23.184 Å (Bensch and Dürichen, Chemische Berichte, 1996; COD 1509519). The relaxed volume is 2.8% smaller. In the measured cell, the relaxed fractional coordinates put every atom within 0.03 Å of its measured place."], "notes_on_the_results": {"notes": ["Relaxed Rb₂AgVS₄: space group Fddd, 16 atoms in the primitive cell, 27.37 Å³ per atom, 3.47 g/cm³", "Neighbours: Rb has 8 S at 3.32 to 3.74 Å. Ag has 4 S at 2.50 Å and 2 V at 2.89 Å [AgS₄ tetrahedron, angles 94 to 118°]. V has 4 S at 2.18 Å and 2 Ag at 2.89 Å [VS₄ tetrahedron, angles 107 to 114°]. S has 1 V at 2.18 Å, 1 Ag at 2.50 Å (V–S–Ag 76°) and 4 Rb at 3.32 to 3.74 Å. The shortest Rb–Ag distance is 3.94 Å and Rb–V 3.94 Å.", "Formation energy: −1.024 eV per atom, from bcc Rb (space group Im-3m), fcc Ag (space group Fm-3m), bcc V (space group Im-3m) and orthorhombic S₈ (space group Fddd).", "Magnetism: no moments survive from a start with parallel spins.", "Band gap (optB86b-vdW): 1.33 eV, indirect, from a point near k = (0.51, 0, 0.06) to Γ. The least direct gap is 1.46 eV, at a point near k = (0.49, 0, 0.01). Here k is in the reciprocal axes of the conventional cell."]}, "run_times": {"this_calculation": ["VASP, optB86b-vdW single point, 2 runs (16 atoms): 88 s (15 k-points, spin-polarised, light settings) and 3.5 min (75 k-points) on 32 vCPUs (AMD EPYC).", "The learned potential PET-OMat, finite-difference Hessian to precondition DFT's relaxation (16 atoms): 12 s on 4 vCPUs (AMD EPYC).", "VASP, optB86b-vdW relaxation (16 atoms, 15 k-points, 5 steps): 5.7 min on 32 vCPUs (AMD EPYC).", "VASP, optB86b-vdW single point with band energies (16 atoms, 20 k-points, bands at 84 k-points): 4.9 min on 32 vCPUs (AMD EPYC).", "Together these used 8.3 vCPU-hours."]}}